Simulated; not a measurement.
{"formula": "LiTl3Cr2Cl9", "space_group": "P-3m1", "property": "band gap", "method": {"name": "HSE06, without phonons or spin–orbit coupling, but for the values that name the coupling", "program": "dft", "known_error": "In our tests on 44 magnetic insulators of 3d metals, HSE06 missed the measured gap, mostly an edge of absorption, by 0.7 eV on average, and was usually too wide."}, "notes": ["HSE06 can hold up moments and open a false gap in a compound that is really a metal, as many with one d electron or a mixed valence are.", "That is with the moments along c, and is only an estimate, since a magnet's band edges may be other states in the two methods.", "The remaining notes are on the crystal's structure and ground state.", "r²SCAN+U can choose the wrong magnetic order, or give one to a crystal that really has none."], "caution": "The crystal's structure or ground state is in some doubt; see the notes after the results.", "structure": {"cell": {"a": 6.964, "c": 8.548}, "sites": [["Li", "1a", 0, 0, 0], ["Tl", "1b", 0, 0, 0.5], ["Tl", "2d", "1/3", "2/3", 0.1489], ["Cr", "2d", "1/3", "2/3", 0.6682], ["Cl", "3f", 0.5, 0, 0.5], ["Cl", "6i", 0.1704, 0.8296, 0.8255]], "relaxed_in": "r²SCAN+U (U = 1 eV on Cr)", "starting_structure": "a calculated one from the Alexandria database"}, "values": {"band_gap_eV": 0.57, "gap_type": "direct", "valence_top_at": "L", "conduction_bottom_at": "L", "least_direct_gap_eV": 0.57, "band_gap_with_spin_orbit_eV": 0.57, "sizes_of_the_largest_moments_within_atomic_spheres_μB": {"Cr": 3.13}}, "ground_state": {"method": "r²SCAN+U", "program": "dft", "energy_above_hull_meV_per_atom": 26, "band_gap_eV": 0.32, "band_gap_with_spin_orbit_eV": 0.32, "magnetic_order": "ferromagnetic", "kind_of_order_is_decided_in_this_method": false}, "notes_on_the_results": {"notes": ["Both edges belong to the majority spin.", "Spin–orbit coupling doesn't change the gap in r²SCAN+U on this structure, and so is taken not to change HSE06's.", "The coupling changes the ground state's gap by at most a third, and on average narrows its direct gaps by under a third of the least one, so the bands are taken not to be inverted by it.", "The remaining notes are on the crystal's structure and ground state.", "The magnetic order is undecided, since the lowest states are too close to rank with confidence.", "In its magnetic order, a distortion strains the crystal by up to 0.8% and shifts atoms by up to 0.06 Å, which is averaged out in the structure that is given."]}, "run_times": {"this_property": ["HSE06 single point with band energies (15 atoms, 18 k-points, bands at 6 k-points, spin-polarised): 64 s on 16 vCPUs (Intel Xeon).", "PBEsol+U single point (15 atoms, 9 k-points, spin-polarised): 10 s on 4 vCPUs (Intel Xeon).", "HSE06 single point (15 atoms, 18 k-points, spin-polarised): 24 s on 16 vCPUs (Intel Xeon).", "Together these used 24 vCPU-minutes."]}}